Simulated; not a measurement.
{"formula": "FeI2", "space_group": "C2/m", "property": "lattice thermal conductivity", "of": {"temperature_K": 600}, "method": {"name": "the phonons' Boltzmann equation with three-phonon, four-phonon and isotope scattering but none by spins, and wave-like tunnelling between branches, on forces from r²SCAN+U+rVV10", "program": "The DFT code, phono3py 4.13 and FourPhonon 1.3, with our own scripts for the force constants", "known_error": "In our tests near 300 K, some in PBEsol, crystals that were too anharmonic for this method or had imaginary modes came out at 0.3 to 4 times the measured value."}, "notes": ["The forces are those of the antiferromagnetic state that was calculated, at 0 K. Heat that the spins carry is left out, and so is their scattering of phonons. That scattering would lower the lattice's part, above all where the spins are disordered. In our test at 300 K, MnF₂, MnO and MnTe, and NiO and Fe₂O₃ with a U, came out at 0.7 to 1.4 times their measured conductivities, but Cr₂O₃ at 3.4 times.", "Wavevectors q are in the reciprocal axes of the conventional cell.", "The values leave out spin–orbit coupling.", "The remaining notes are on the crystal's structure and ground state.", "In our tests on five chlorides and bromides, the gap in r²SCAN with a U was up to 1.5 eV too narrow.", "With spin–orbit coupling a gap in r²SCAN+U+rVV10 is usually too narrow, so it needn't be nearer the real one than the gap without.", "r²SCAN+U+rVV10 can choose the wrong magnetic order, or give one to a crystal that really has none.", "With a U, an order of the d orbitals can distort a crystal far more than it really does."], "caution": "Some of these results are doubtful; see the notes after them.", "structure": {"cell": {"a": 6.956, "b": 4.119, "c": 6.773, "beta": 90.5}, "sites": [["Fe", "2a", 0, 0, 0], ["I", "4i", 0.3326, 0, 0.2397]], "relaxed_in": "r²SCAN+U+rVV10 (U = 2.5 eV on Fe)", "starting_structure": "a calculated one from the Materials Project"}, "values": {"conductivity_W_per_m_K": null}, "ground_state": {"method": "r²SCAN+U+rVV10", "program": "dft", "energy_above_hull_meV_per_atom": 0, "magnetic_order": "antiferromagnetic"}, "notes_on_the_results": {"notes": ["Those differ slightly, which adds to the error of any difference between the runs, and can by itself fail a check.", "The conductivity isn't settled, since in displacements as large as thermal motion's at 600 K the cubic forces are 32.6% of the harmonic ones, and we trust force constants of the lattice at rest only up to 30%. The fitted force constants give no imaginary phonon.", "Its phonons' widths are on average 10.1% of their frequencies, where we trust this perturbation theory only up to 8%. Without four-phonon scattering, whose calculated rates are unsure once they are so high, the mean width would be 6.5%. The solution itself came to 0.87 W/(m K), as a mean over directions. That and the figures below may be far off, and count as no values. In our tests, crystals that were too anharmonic mostly came out at 0.4 to 0.9 times their measured conductivities, but CuI at 4 times. The force constants were fitted to the forces in 156 randomly displaced supercells, with Born charges found by perturbation theory with PBEsol+U, on the crystal as relaxed in that, with a U of 3.5 eV on Fe.", "By direction, the solution came to 1.23 W/(m K) along a, 1.08 along b and 0.31 along c. Across weak bonds the value is the least sure: in three layered crystals, other random supercells moved it by 11 to 24%, and the ratio of the best direction to the worst by up to 37%.", "The heat capacity is 1.27 MJ/(m³ K). In displacements as large as classical thermal motion's, the cubic forces are 33% of the harmonic ones. The strongest bonds set that figure, which says little of a loosely held atom. Over all the modes, most of which carry little heat, the phonons' widths are on average 10.1% of their frequencies, and would be 6.5% without four-phonon scattering. Four-phonon collisions make 15% of the scattering of those that carry the heat.", "Half of the heat is carried by phonons below 40 cm⁻¹, and nine tenths below 79, in a spectrum that reaches 192. Half is carried by free paths of over 4.6 nm, in modes that hold 4.4% of the heat capacity. Half is carried by phonons that are faster than 1.6 km/s, and half by those that live longer than 2.6 ps. These medians follow whichever modes still carry the heat, so more scattering can raise them. Those figures are of the mean over directions. In the worst one, half of the heat is carried by modes that hold 0.18% of the heat capacity, and the carriers' velocities have a median component that way of 1.1 km/s, and their lifetimes a median of 12 ps. In the best, those are 3.4%, 1.4 km/s and 2.3 ps.", "By frequency, in steps of 10 cm⁻¹ from zero, the shares of the heat are 6, 15, 16, 14, 12, 13, 9, 6, 4 and 2%, with 4% above 100. By branch, counted from the lowest at each wavevector, the first 6 carry 28, 27, 32, 5, 4 and 1%, and the other 3 together 3%.", "These are the 8 modes with the largest shares of the heat on this mesh of 6,006 wavevectors, each with its number of equivalent wavevectors, its frequency, speed and lifetime, and their joint share: branch 3 at q = (0, 0, 1/13), ×2, 8 cm⁻¹, 2.1 km/s, 110 ps, 1.6%; branch 3 at q = (0, 1/21, 0), ×2, 11 cm⁻¹, 2.8 km/s, 48 ps, 1.2%; branch 3 at q = (1/11, 0, 0), ×2, 14 cm⁻¹, 3.2 km/s, 22 ps, 0.9%; branch 3 at q = (0, 1/21, 1/13), ×4, 13 cm⁻¹, 2.5 km/s, 26 ps, 0.9%; branch 1 at q = (0, 1/21, 1/13), ×4, 8 cm⁻¹, 1.5 km/s, 64 ps, 0.8%; branch 3 at q = (1/11, 1/21, 0), ×4, 19 cm⁻¹, 3.2 km/s, 12 ps, 0.8%; branch 3 at q = (1/11, 0, −1/13), ×2, 15 cm⁻¹, 3.0 km/s, 25 ps, 0.7%; branch 3 at q = (1/11, 1/21, 1/13), ×4, 20 cm⁻¹, 3.1 km/s, 13 ps, 0.6%. The modes nearest Γ also stand for the longer waves that the mesh misses, so their shares, and those of the lowest frequencies, depend on the mesh.", "It would be 18% higher without four-phonon scattering, the same with one isotope of each element, and 2% lower by relaxation times, which treat every collision as resisting the flow. Tunnelling between modes gives 11% of it, or 0.09 W/(m K), which is left out of the shares of the heat above. Our own correction for the longest sound waves, which phono3py's mesh samples poorly, gives 4% of the conductivity. In grains of 100 nm, whose walls scatter every phonon, it is 0.78 W/(m K), or 90% as much. That includes 0.10 W/(m K) of tunnelling, which was calculated again with the walls' scattering added to the modes' widths. Of the heat in those grains, tunnelling aside, half is carried below 44 cm⁻¹ and nine tenths below 82, and the lowest three branches carry 86%. With tunnelling, the conductivity within such a grain is 1.14 W/(m K) along a, 0.98 along b and 0.23 along c. Tunnelling isn't calculated again for the mean values without four-phonon scattering and with one isotope of each element, but is held at 0.09 W/(m K).", "By the fitted force constants, the lowest optical mode at Γ is 66 cm⁻¹, moving the atoms mostly along a, with 100% of its kinetic energy on I; and the lowest mode of the waves that double the cell, at q = (0, 0, 1/2), is 18 cm⁻¹, moving the atoms mostly along a, with 80% of its kinetic energy on I and 20% on Fe. Under 40 cm⁻¹ the fit can be off by tens of cm⁻¹, and can hide a weak instability. A mode can be low because its atoms are heavy, so these shares needn't show which atom is held most loosely.", "At 600 K its phonons are strongly damped. Heat then also shifts their frequencies, which is left out, and can change the value by a third or more.", "A separate calculation of its harmonic spectrum, by frozen waves, found no imaginary mode at its own wavevectors.", "The remaining notes are on the crystal's structure and ground state.", "The crystal's relaxation began in space group P-3m1 with 3 atoms in the primitive cell, and didn't keep that symmetry.", "An estimate puts this formula's other structure higher. It rests on a stored DFT result in the DFT code's r²SCAN+U, shifted by a fit to the scale of the DFT code's r²SCAN+U+rVV10. Only the shift depends on a structure that a learned potential relaxed.", "In rougher runs, whose k-points may differ, another magnetic order lies only 1.5 meV per Fe below the one that is given, and has a gap in r²SCAN+U+rVV10 that is about 0.4 eV narrower."]}, "run_times": {"this_property": ["Drawing of randomly displaced supercells: 1 s on 4 vCPUs (AMD EPYC).", "r²SCAN+U+rVV10 single point, 59 runs (spin-polarised): from 6.5 min (30 atoms, 4 k-points) to 49 min (30 atoms, 2×2×2 k-mesh) on 16 vCPUs (AMD EPYC), summing to 21 h.", "r²SCAN+U+rVV10 single point, 5 runs (18 atoms, spin-polarised): from 15 min (3 k-points) to 25 min (4 k-points) on 4 vCPUs (AMD EPYC), summing to 1.8 h.", "r²SCAN+U+rVV10 single point, 52 runs (spin-polarised): from 60 s (24 atoms, 6 k-points) to 3.9 min (30 atoms, 2×2×2 k-mesh) on 16 vCPUs, summing to 98 min.", "r²SCAN+U+rVV10 single point, 44 runs (spin-polarised): from 95 s (18 atoms, 4 k-points) to 6.6 min (24 atoms, 4 k-points) on 4 vCPUs (AMD EPYC), summing to 2.5 h.", "r²SCAN+U+rVV10 single point, with its SCF unconverged, 9 runs (spin-polarised): from 15 min (18 atoms, 2×2×2 k-mesh) to 18 min (24 atoms, 4 k-points) on 4 vCPUs (AMD EPYC), summing to 2.4 h.", "PBEsol+U single point, 4 runs (6 atoms, spin-polarised): from 7 s (36 k-points, light settings) to 17 s (54 k-points) on 4 vCPUs, summing to 48 s.", "PBEsol+U search for the lowest filling of the orbitals, 2 runs (6 atoms, 16 k-points, spin-polarised, light settings): 11 to 75 s each on 4 vCPUs (Intel Xeon).", "PBEsol+U relaxation (6 atoms, 54 k-points, spin-polarised, 7 steps): 29 s on 4 vCPUs (AMD EPYC).", "PBEsol+U relaxation (6 atoms, 240 k-points, spin-polarised, 4 steps): 20 s on 16 vCPUs (AMD EPYC).", "PBEsol+U single point with band energies, 2 runs (6 atoms, 240 k-points, spin-polarised): 13 s (bands at 45 k-points) and 15 s (bands at 200 k-points) on 16 vCPUs (AMD EPYC).", "PBEsol+U DFPT permittivity and Born charges with their ground state (6 atoms, 128 k-points, 240-point k-mesh for the field's response in a reduced basis, 432-point k-mesh for the sum of the electric susceptibility, spin-polarised): 3.0 min on 16 vCPUs (AMD EPYC).", "phono3py and FourPhonon, phonon Boltzmann transport with three-phonon scattering and randomly sampled four-phonon processes, after a fit of force constants to given forces (3 atoms, 6,006 three-phonon q-points): 9.6 min on 16 vCPUs (AMD EPYC).", "Together these used 385 vCPU-hours."]}}